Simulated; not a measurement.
{"formula": "SrTiO3", "space_group": "Pm-3m", "property": "point defect", "of": {"defect": "Nb on Ti's site"}, "method": {"name": "HSE06 supercell at one k-point, with the atoms relaxed from where r²SCAN left them after a search in PBEsol, and corrected for its size, with r²SCAN's changes of energy in a larger supercell of 130 atoms", "program": "VASP 6.6.1, with our DFT code for the band gap and the permittivities, and pydefect 0.10.1 for the correction", "known_error": "Twenty donors' levels were 0.13 eV from measured ones on average, but the eight deeper than 0.1 eV were 0.3 off and the worst 1.2; those tests had no larger supercell and no relaxation in the hybrid."}, "notes": ["Where Nb has a partly filled d or f shell, its levels are less sure, since its starting structures and spins are r²SCAN's, and a hybrid too can misplace such a shell.", "A DX centre isn't ruled out, since the search has missed that deep state of charge −1 in other such donors. Only the nearest neighbours are listed, so longer bonds may be left out.", "A shallow level's depth isn't the hybrid's own, since the model takes its mass and permittivity from the study in r²SCAN. In such a compound of Ti, HSE06's gap may be too wide as well as too narrow, and the levels' depths err with it.", "The remaining notes are on the crystal's structure and ground state.", "The gap in r²SCAN is typically 20 to 30% too narrow, by our tests."], "caution": "Some of these results are doubtful; see the notes after them.", "values": {"host_band_gap_eV": 3.34, "stable_charges": [1, 0], "further_charges_may_be_stable": true, "transition_levels": [{"charges": "+1/0", "above_valence_band_eV": 3.34, "below_conduction_band_eV": 0.0, "kind": "shallow donor"}]}, "structure": {"cell": {"a": 3.907}, "sites": [["Sr", "1a", 0, 0, 0], ["Ti", "1b", 0.5, 0.5, 0.5], ["O", "3c", 0, 0.5, 0.5]], "relaxed_in": "r²SCAN", "starting_structure": "a measured one from the Crystallography Open Database"}, "ground_state": {"method": "r²SCAN", "program": "our DFT code", "energy_above_hull_meV_per_atom": 0, "magnetic_order": "none"}, "notes_on_the_results": {"notes": ["The perfect crystal gains by a distortion that a defect or a carrier set off in another calculation, so it is probably unstable at 0 K, and these numbers are for the undistorted form.", "Charges from +1 to −1 were calculated, in a supercell of 60 atoms whose images lie 9.6 Å apart. There, at one mean-value k-point, away from Γ, VASP relaxed seven defect structures with PBEsol, and then, with r²SCAN, the best at each charge that the defect held. A relaxation stops, often at its first step in the second functional, once it is predicted to gain under 4 meV more in the first or 8 meV in the second, and that gain is counted. One that runs out of steps may have up to 50 meV left. The size correction (after Kumagai and Oba) uses a static permittivity taken as over 200. In our DFT code's perturbation theory with r²SCAN a polar vibration is imaginary, at 87i cm⁻¹, so the crystal has no static permittivity of its own, and that vibration is taken as real and very soft.", "VASP then relaxed the perfect cell and two of the defect's structures in HSE06, on the same lattice. The perfect cell's atoms hardly moved. The valence-band top is the perfect cell's highest level, moved by r²SCAN's step from its k-point to the true top, and the gap of 3.3 eV is HSE06's by our DFT code.", "With r²SCAN, VASP also relaxed the states that are stable or nearly so in a larger supercell, of 130 atoms whose images lie 12.4 Å apart, and corrected them likewise. That changed their energies by +0.01 eV at +1. HSE06 wasn't run in that cell, and its energies at those charges are given the same changes.", "As the Fermi level rises through the gap, the defect's charge goes from +1 to 0. (+1/0) is shallow: no deeper state of its electron was found, and a hydrogen-like model with a calculated band mass of 0.9 free-electron masses binds it by under 0.01 eV. No negative state was found to be stable in the gap.", "Counting from the valence-band top, the study from r²SCAN's energies, in the same gap, has (+1/0) shallow, under 0.01 eV from the conduction-band bottom by a hydrogen-like model.", "At a charge of +1, it has 6 O at 1.97 Å, where Ti had 6 O at 1.95 Å.", "In HSE06 some of the charge is in a band at a charge of 0, so that state is left out.", "The defect's own relaxation in HSE06 gained 0.00 eV at +1.", "These further numbers aren't settled. A state at a charge of 0 isn't counted, since some of the charge is in a band. If it is counted, then by HSE06's own states, at +1 and 0, (+1/0) lies 0.15 eV inside the conduction band. The energy of so spread an electron depends on the cell. At its one k-point, the perfect crystal's lowest empty level lies 0.37 eV above the conduction-band bottom, and the electron gains up to 0.18 eV by exchange with itself."]}, "run_times": {"this_property": ["Our DFT code, r²SCAN single point (5 atoms, 128 k-points): 6 s on 4 vCPUs (Intel Xeon Platinum 8259CL).", "Our DFT code, HSE06 single point (5 atoms, 128 k-points): 5 s on 16 vCPUs (AMD EPYC).", "Our DFT code, r²SCAN single point with band energies (5 atoms, 500 k-points, bands at 4 k-points): 4 s on 4 vCPUs (AMD EPYC).", "Our DFT code, r²SCAN DFPT Γ-point phonons, permittivity and Born charges with their ground state (5 atoms, 256 k-points, 256-point k-mesh for the density and further k-points of its own for the field's response): 16 s on 4 vCPUs (Intel Xeon 6975P-C).", "pydefect, finite-size charge corrections, 10 runs: 2 to 3 s each on 4 vCPUs (AMD EPYC), summing to 26 s.", "Its runs, timed or not, include those on the perfect crystal, and the semilocal search for the defect's structures."]}}